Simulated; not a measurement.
{"formula": "Ca2AgZn", "space_group": "Amm2", "property": "Bader charges", "method": {"name": "r²SCAN, with Bader's analysis of the density", "program": "our DFT code", "known_error": "In our tests on over 100 crystals, our DFT code's and VASP's mean charges of an element differed by 0.01 e in the median, and by about 0.3 e at most, in perchlorates, where our DFT code's match a calculation with all the electrons."}, "notes": ["A Bader charge is not an oxidation state: in a salt it's usually smaller, and in an alloy it also counts how the atoms share the space.", "Our own script averages the atoms' charges, and gives any maximum of the density on a bond between two like atoms of a non-metal or metalloid to those atoms.", "Electrons between the atoms, as in an electride, count as an atom's unless the density has a maximum there."], "values": {"mean_charges_e": {"Ca": 1.33, "Ag": -1.49, "Zn": -1.17}, "mean_basin_volumes_Å3": {"Ca": 16.7, "Ag": 38.2, "Zn": 34.6}}, "structure": {"cell": {"a": 4.481, "b": 4.196, "c": 11.301}, "sites": [["Ca", "2a", 0, 0, 0], ["Ca", "2b", 0.5, 0, 0.2881], ["Ag", "2a", 0, 0, 0.7096], ["Zn", "2b", 0.5, 0, 0.577]], "relaxed_in": "r²SCAN", "starting_structure": "a calculated one, made by putting other elements into a structure from the Materials Project or the Crystallography Open Database and relaxing it with the learned potential PET-OMat"}, "ground_state": {"method": "r²SCAN", "program": "our DFT code", "energy_above_hull_meV_per_atom": 10, "magnetic_order": "none"}, "run_times": {"this_property": ["Our DFT code, r²SCAN single point with Bader charges (4 atoms, 1,944 k-points): 51 s on 4 vCPUs (AMD EPYC)."]}}